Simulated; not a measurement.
{"material": "ZnO with Mg on 16.7% of the cation sites, stress-free", "series": ["ZnO with n Mg on cation sites, in a cell of 48 formula units, stress-free: the number n changes", "Wurtzites with 8 Mg on cation sites, in a cell of 48 formula units, stress-free: the host changes", "ZnO with 8 X on cation sites, in a cell of 48 formula units, stress-free: the element X changes"], "method": "Plane-wave PAW DFT in our DFT code, with static nuclei, in a neutral periodic cell of 48 formula units, Zn40Mg8O48. Structures were searched with the learned potential PET-MAD, which also proposed the steps, and relaxed on r²SCAN+rVV10's forces at the k-point (¼, ¼, ¼). Values in r²SCAN, PBEsol and LDA are each relaxed again in that functional, on its own lattice, and HSE06's are single points on the r²SCAN+rVV10 structures. Energies, gaps and charges are taken on four k-points that include Γ, after a search for lower electronic states, which also tries spin in the main method, and in the others if the gap is narrow. A gap is between the last filled and the first empty level there, a defect's included. The smooth cutoff is centred at 570 eV, or 510 eV in HSE06. The cell's size and c/a are free, and it keeps its hexagonal shape. The cations are in one fixed quasi-random arrangement. Coordinations are Hoppe's effective ones, with their weighted bond lengths. The dopants' and vacancies' sites aren't searched again in the reversed state, so it can differ in energy. Uniform reversal is a climbing elastic band on which the columns of atoms along c are held in step. The atoms are otherwise free. A barrier is its top over the starting state. That top wasn't tested for a second unstable direction, so a lower way may lie beside it. The polarisation is half the charge that a reversal moves along c, by Berry phases. Those phases, and the images' and the reversed state's energies, are at (¼, ¼, ¼). The steepest slope is the field along c at which the band's own path would run downhill throughout. Nothing is relaxed in a field, so it only estimates the intrinsic coercive field. Real films switch by nuclei and moving walls, at lower fields. The free path holds no atoms, and its barrier depends on the cell's size. It was searched with PET-MAD, on which its way between the saddles rests. The other methods have only the saddle that is highest in the main one.", "known_errors": ["The checks against measurements give mean differences, for r²SCAN+rVV10 unless another method is named. Our marks were set beforehand. A value's is in brackets, and changes between compositions or stresses have to be within 50% of their size, with 80% going the right way.", "The polarisation, against the remanent one of AlScN, AlBN, AlYN, AlGdN, GaScN and ZnMgO films: 7% off on 15 values (mark 10%); the changes are 37% off; 6 of 6 go the right way. This met our marks.", "The steepest slope of a uniform reversal's energy against its polarisation, in stress-free cells, against alloy films' coercive fields: 4.0 times as large on 9 values (mark 50%). This missed our marks. In clamped AlScN it's 6 times. Films switch by nuclei and moving walls.", "That slope's relative changes, against those of coercive fields: the changes are 39% off; 12 of 14 go the right way. This met our marks.", "Barriers have no measured values. Other dopants weren't checked, nor the effects of vacancies.", "VASP's r²SCAN+rVV10 differs by 1% on 6 barriers (of 228 meV per formula unit on average).", "In undoped crystals, on 24 barriers (of 409 meV per formula unit on average), the differences from the RPA are 3% for r²SCAN+rVV10, 4% for r²SCAN, 8% for PBEsol, 4% for LDA and 2% for HSE06.", "The free path is searched twice, the second time harder, and the lower sound one is kept. ", "Our DFT code warns that the Berry phases' mesh is coarse, but 2×2×4 k-points changed 7 polarisations by 0.2% at most.", "Another quasi-random arrangement of the dopants changed 12 uniform barriers by 4% on average, and 19 meV per formula unit at most."], "starting_state": {"r²SCAN+rVV10": {"a_A": 3.232, "c_A": 5.179, "c_over_a": 1.603, "mean_u": 0.3812, "least_and_most_buckling_of_a_column_A": [0.61, 0.62], "volume_per_cation_site_A3": 23.42, "by_element": {"Zn": {"coordination": 4.0, "bond_A": 1.969, "bader_charge_e": 1.28}, "Mg": {"coordination": 4.0, "bond_A": 1.959, "bader_charge_e": 1.74}, "O": {"coordination": 4.0, "bond_A": 1.967, "bader_charge_e": -1.36}}}, "gap_eV": {"r²SCAN+rVV10": 1.62, "HSE06": 2.96}}, "uniform_reversal": {"by the layered hexagonal structure": {"motion": "Each buckled layer flattens, and buckles the other way.", "barrier_meV_per_formula_unit": {"r²SCAN+rVV10": 77.3, "r²SCAN": 87.9, "PBEsol": 89.6, "LDA": 88.7, "HSE06": 99.6}, "polarisation_uC_per_cm2": {"r²SCAN+rVV10": 84.1, "r²SCAN": 83.6, "PBEsol": 84.2, "LDA": 86.7}, "steepest_slope_as_a_field_there_and_back_MV_per_cm": {"r²SCAN+rVV10": [14.8, 14.8], "r²SCAN": [16.0, 16.0], "PBEsol": [15.6, 16.1], "LDA": [16.4, 16.5]}, "reversed_state's_energy_meV_per_formula_unit": {"r²SCAN+rVV10": -0.1, "r²SCAN": -0.1, "PBEsol": -0.1, "LDA": -0.1}, "r²SCAN+rVV10": {"anions'_mean_travel_against_the_cations_A": 1.23, "effective_charge_of_an_anion_over_that_travel_e": -2.0, "images": {"charge_switched_uC_per_cm2": [0.0, 6.4, 14.8, 26.5, 42.8, 64.8, 83.1, 102.8, 125.2, 141.7, 153.4, 161.6, 168.2], "energy_meV_per_formula_unit": [0.0, 6.5, 23.8, 47.3, 68.8, 77.6, 76.4, 77.5, 68.8, 47.2, 23.6, 6.4, -0.1], "largest_force_left_eV_per_A": 0.03}}, "top": {"r²SCAN+rVV10": {"a_A": 3.407, "c_A": 4.461, "c_over_a": 1.309, "mean_u": 0.4762, "least_and_most_buckling_of_a_column_A": [0.11, 0.11], "volume_per_cation_site_A3": 22.43, "by_element": {"Zn": {"coordination": 4.3, "bond_A": 2.012, "bader_charge_e": 1.3}, "Mg": {"coordination": 4.6, "bond_A": 2.021, "bader_charge_e": 1.74}, "O": {"coordination": 4.3, "bond_A": 2.014, "bader_charge_e": -1.38}}}, "gap_eV": {"r²SCAN+rVV10": 1.74, "HSE06": 3.02}}}}, "lowest_free_path_found": {"search": "PET-MAD relaxed 10 paths, towards 1 reversed state. The one that was kept, by its r²SCAN+rVV10 top, began as the route by the layered hexagonal structure, taken by single columns. It has 19 high summits in PET-MAD, of which r²SCAN+rVV10 refined 1.", "barrier_meV_per_formula_unit": {"r²SCAN+rVV10": 62.5, "r²SCAN": 57.7, "PBEsol": 56.0, "LDA": 62.9, "HSE06": 51.7}, "r²SCAN+rVV10": {"barrier_eV_per_cell": 3.0, "barrier_over_the_lowest_uniform_one": 0.81, "columns_at_the_top": {"under a fifth of the way": 15, "on their way": 1, "over four fifths of the way": 8}}, "top": {"r²SCAN+rVV10": {"a_A": 3.256, "c_A": 5.209, "c_over_a": 1.6, "mean_u": 0.4634, "least_and_most_buckling_of_a_column_A": [-0.62, 0.63], "volume_per_cation_site_A3": 23.91, "by_element": {"Zn": {"coordination": 3.9, "bond_A": 1.966, "bader_charge_e": 1.28}, "Mg": {"coordination": 4.0, "bond_A": 1.955, "bader_charge_e": 1.74}, "O": {"coordination": 3.9, "bond_A": 1.964, "bader_charge_e": -1.36}}}, "gap_eV": {"r²SCAN+rVV10": 1.63, "HSE06": 2.97}}}, "changes": {"from": "ZnO, stress-free", "the barrier to uniform reversal by the layered hexagonal structure, in meV per formula unit": {"r²SCAN+rVV10": -30.3, "r²SCAN": -30.9, "PBEsol": -32.1, "LDA": -35.7, "HSE06": -31.6, "methods_agree_on_the_sign": "yes"}, "the barrier on the lowest free path found, in meV per formula unit": {"r²SCAN+rVV10": -4.4, "r²SCAN": -4.2, "PBEsol": -3.8, "LDA": -4.3, "HSE06": -4.0, "methods_agree_on_the_sign": "yes"}, "the polarisation that reverses by the layered hexagonal structure, in μC/cm²": {"r²SCAN+rVV10": -1.3, "r²SCAN": -1.3, "PBEsol": -1.4, "LDA": -1.6, "methods_agree_on_the_sign": "yes"}}, "r²SCAN+rVV10_structure_at_the_top_by_the_layered_hexagonal_structure": {"cell_A": [[10.222, 0.0, 0.0], [0.0, 11.803, 0.0], [0.0, 0.0, 8.923]], "fractional_positions": {"Zn": "0.9998 0.0002 0.9758; 0.1666 0.2495 0.9743; 0.9997 0.1667 0.2274; 0.1659 0.4164 0.2266; 0.9995 0.9997 0.4765; 0.1668 0.2504 0.4781; 0.9994 0.1676 0.7249; 0.1693 0.4176 0.7260; 0.0020 0.5008 0.9763; 0.1656 0.7507 0.9746; 0.0009 0.6672 0.2281; 0.1645 0.9159 0.2267; 0.9990 0.4984 0.4765; 0.1659 0.7512 0.4782; 0.9998 0.6667 0.7241; 0.1670 0.9177 0.7258; 0.3335 0.9996 0.9821; 0.5005 0.2509 0.9752; 0.3331 0.1684 0.2259; 0.5022 0.4160 0.2325; 0.5001 0.2487 0.4774; 0.3340 0.1647 0.7268; 0.3347 0.4984 0.9810; 0.4985 0.7514 0.9766; 0.5024 0.9159 0.2274; 0.5012 0.7500 0.4764; 0.4979 0.9159 0.7251; 0.8329 0.2488 0.9779; 0.6671 0.1648 0.2255; 0.6671 0.9992 0.4817; 0.8328 0.2509 0.4745; 0.6665 0.1678 0.7268; 0.8336 0.4175 0.7313; 0.6643 0.4992 0.9764; 0.8357 0.7508 0.9781; 0.8328 0.9169 0.2258; 0.6691 0.5008 0.4767; 0.8321 0.7493 0.4742; 0.6672 0.6670 0.7311; 0.8349 0.9155 0.7266", "Mg": "0.3332 0.0003 0.4703; 0.4993 0.4167 0.7199; 0.3328 0.6685 0.2262; 0.3323 0.4999 0.4723; 0.3326 0.6658 0.7265; 0.6664 0.9998 0.9703; 0.8329 0.4166 0.2209; 0.6658 0.6670 0.2212", "O": "0.9993 0.0005 0.2141; 0.1657 0.2500 0.2114; 0.0001 0.1668 0.4664; 0.1652 0.4160 0.4637; 0.0000 0.0004 0.7144; 0.1678 0.2501 0.7173; 0.9993 0.1668 0.9622; 0.1689 0.4172 0.9653; 0.0006 0.5011 0.2131; 0.1663 0.7500 0.2118; 0.0003 0.6659 0.4675; 0.1652 0.9165 0.4636; 0.9998 0.4987 0.7160; 0.1672 0.7507 0.7172; 0.9998 0.6667 0.9611; 0.1679 0.9180 0.9651; 0.3337 0.9997 0.2250; 0.5009 0.2510 0.2139; 0.3328 0.1680 0.4625; 0.5017 0.4164 0.4749; 0.3329 0.9997 0.7035; 0.4994 0.2489 0.7149; 0.3340 0.1650 0.9664; 0.4983 0.4169 0.9537; 0.3354 0.5001 0.2252; 0.4987 0.7507 0.2132; 0.3328 0.6681 0.4635; 0.5022 0.9168 0.4663; 0.3330 0.5012 0.7042; 0.5005 0.7483 0.7161; 0.3328 0.6645 0.9651; 0.4976 0.9173 0.9624; 0.6667 0.9993 0.2038; 0.8332 0.2489 0.2160; 0.6667 0.1646 0.4645; 0.8331 0.4169 0.4545; 0.6669 0.9997 0.7244; 0.8327 0.2522 0.7126; 0.6666 0.1674 0.9641; 0.8336 0.4165 0.9738; 0.6648 0.4994 0.2125; 0.8345 0.7502 0.2163; 0.6660 0.6661 0.4548; 0.8321 0.9169 0.4650; 0.6686 0.5012 0.7168; 0.8319 0.7493 0.7122; 0.6671 0.6676 0.9736; 0.8343 0.9161 0.9635"}}, "run_times": ["one route's r²SCAN+rVV10 relaxations and elastic bands in our DFT code, with starts and steps from PET-MAD (96 atoms): 715 s on 4 vCPUs (AMD EPYC).", "a search for paths with PET-MAD, and its r²SCAN+rVV10 saddles in our DFT code (96 atoms): 2,371 s on 8 vCPUs (AMD EPYC).", "a search for paths with PET-MAD, and its r²SCAN+rVV10 saddles in our DFT code (96 atoms): 3,398 s on 16 vCPUs (AMD EPYC).", "r²SCAN+rVV10 single points in our DFT code, with a search for lower electronic states and Bader charges (96 atoms): 278 s on 16 vCPUs (AMD EPYC).", "the phases, bands and saddle relaxed again in r²SCAN, in our DFT code, with steps from PET-MAD (96 atoms): 261 s on 8 vCPUs (AMD EPYC).", "r²SCAN single points in our DFT code, with a search for lower electronic states (96 atoms): 83 s on 16 vCPUs (AMD EPYC).", "the phases, bands and saddle relaxed again in PBEsol, in our DFT code, with steps from PET-MAD (96 atoms): 251 s on 8 vCPUs (AMD EPYC).", "PBEsol single points in our DFT code, with a search for lower electronic states (96 atoms): 69 s on 16 vCPUs (AMD EPYC).", "the phases, bands and saddle relaxed again in LDA, in our DFT code, with steps from PET-MAD (96 atoms): 391 s on 8 vCPUs (AMD EPYC).", "LDA single points in our DFT code, with a search for lower electronic states (96 atoms): 62 s on 16 vCPUs (AMD EPYC).", "HSE06 single points in our DFT code, with a search for lower electronic states (96 atoms): 54 s on one H200.", "r²SCAN+rVV10 single points in our DFT code, with a search for lower electronic states and Berry phases (96 atoms): 127 s on 8 vCPUs (AMD EPYC).", "r²SCAN single points in our DFT code, with a search for lower electronic states and Berry phases (96 atoms): 111 s on 16 vCPUs (AMD EPYC).", "PBEsol single points in our DFT code, with a search for lower electronic states and Berry phases (96 atoms): 89 s on 16 vCPUs (AMD EPYC).", "LDA single points in our DFT code, with a search for lower electronic states and Berry phases (96 atoms): 97 s on 16 vCPUs (AMD EPYC)."]}